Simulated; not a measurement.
{"formula": "K5CmO5", "space_group": "C2/m", "property": "refractive index and optical absorption", "method": {"name": "r²SCAN by independent particles, moved to HSE06's gap, without excitons, local fields, phonons or spin–orbit coupling", "program": "dft", "known_error": "We have no test on magnets, and in our tests on 54 other crystals with direct gaps over 1.2 eV, it missed the refractive index measured below the gap by 3% on average."}, "notes": ["Spin–orbit coupling, which is left out, widens the band gap by an estimated 0.05 eV, and may move the onsets by as much.", "The onsets share the error of HSE06's gap. We have no test on such magnets, and in our tests on four magnetic dioxides of actinides HSE06 missed the measured gap by 0.3 eV on average.", "The remaining notes are on the crystal's structure and ground state.", "Nearly all the compounds of Cm from which the hull is built are copies of like elements' compounds, so a missing competing phase is likelier than usual.", "A partly filled 5f shell has several states in r²SCAN, and a calculation can end in one that is up to 0.1 eV per atom above the lowest, with another gap and another ranking of the magnetic orders.", "The ground state's moments on curium are the spins alone, without the orbital moments that spin–orbit coupling brings. The real moments on curium, and their order, may be quite different, or they may vanish.", "r²SCAN puts the filled 5f levels of curium too high and the empty ones too low, so the real gap may be much wider than r²SCAN's, as it was by 1.5 to 2 eV in our tests of three dioxides.", "r²SCAN can choose the wrong magnetic order, or give one to a crystal that really has none."], "caution": "Some of these results are doubtful; see the notes after them.", "structure": {"cell": {"a": 12.085, "b": 5.108, "c": 7.242, "beta": 109.86}, "sites": [["K", "2a", 0, 0, 0], ["K", "4i", 0.3066, 0, 0.1934], ["K", "4i", 0.3304, 0, 0.6573], ["Cm", "2c", 0, 0, 0.5], ["O", "2d", 0, 0.5, 0.5], ["O", "4i", 0.1274, 0, 0.3649], ["O", "4i", 0.1343, 0, 0.7803]], "relaxed_in": "r²SCAN", "starting_structure": "a guess, made by putting other elements into a known structure and scaling its cell"}, "values": {"refractive_index_at_long_wavelengths": 1.89, "electronic_permittivity": 3.58, "refractive_index_at_589_nm": 2.25, "refractive_index_at_589_nm_by_polarisation": {"at 29° from a": 2.03, "at 13° from b": 2.17, "at 51° from c": 2.53}, "birefringence_at_long_wavelengths": 0.221, "birefringence_at_589_nm": 0.503, "abbe_number": null, "onset_of_direct_absorption_at_1_per_μm_eV": 2.0, "onset_above_band_gap_eV": 0.44, "onset_of_direct_absorption_at_10_per_μm_eV": 4.22, "direct_absorption_at_589_nm_per_μm": 6.0, "efficiency_of_an_ideal_solar_cell_0.5_μm_thick_by_direct_absorption_percent": 15.9}, "ground_state": {"method": "r²SCAN", "program": "dft", "energy_above_hull_meV_per_atom": 0, "magnetic_order": "antiferromagnetic"}, "notes_on_the_results": {"notes": ["Every transition is moved up by 0.88 eV, which makes the least direct gap 1.58 eV, as in HSE06. That is also its band gap, to within 0.02 eV.", "The transition across r²SCAN's least direct gap is forbidden or nearly so: its Kane energy 2|p|²/m is under 0.01 eV. The first transition at that point whose mean Kane energy is 1 eV or more lies 2.71 eV higher.", "Direct absorption that is under 1 per μm, but can still matter in a thick piece, begins at the least direct gap of 1.58 eV.", "Some polarisation reaches 1 per μm at 1.99 eV, and at 2.12 eV all of them do, a spread of 0.13 eV. The first polarisation lies at 57° from c and the last at 32° from a, 89° apart.", "Up to 9 eV, the mean ε₂, smoothed by 0.1 eV, has 6 peaks, of which the lowest in energy and the most prominent are 1.3 at 2.2 eV, 6.8 at 4.4 eV, 6.6 at 4.8 eV and 2.9 at 7.2 eV.", "Light of 589 nm lies above the direct gap, so the index there is the real part of a complex one, which we haven't tested and which can change fast with the wavelength. The mean index doesn't rise from 656 nm to 486, where it is 2.06 and 1.86, so it has no Abbe number.", "Sunlight (AM1.5G) offers 26.6 mA/cm² above the band gap of 1.57 eV, of which a film 500 nm thick on a mirror, with no reflection at its front, absorbs 13.8. With only the radiative loss of a perfect absorber with that gap, a film's efficiency would be 15.9%. That is as uncertain as the absorption near the edge.", "The shift exceeds the gap that it corrects, so the strength of the absorption near the edge is uncertain. Where that absorption is strong, the index is uncertain too, even at long wavelengths. In a magnet one shift for all transitions is crude, and those within an ion's own shell, which colour many such crystals, are missing. If p, d or f levels of Cm form a band edge, spin–orbit coupling mixes them, which can brighten a weak or forbidden transition, though not one that parity forbids, and can shrink the spread between polarisations. r²SCAN misplaces the f levels of Cm, so the transitions from or to them are unreliable."]}, "run_times": {"this_property": ["HSE06 single point with band energies (22 atoms, 24 k-points, bands at 4 k-points, spin-polarised): 11 min on 16 vCPUs (Intel Xeon).", "PBEsol+U single point, 6 runs (22 atoms, 8 k-points, spin-polarised): 23 to 30 s each on 4 vCPUs (Intel Xeon), summing to 2.7 min.", "PBEsol+U search for the lowest filling of the orbitals (22 atoms, 8 k-points, spin-polarised, light settings): 60 s on 4 vCPUs (Intel Xeon).", "HSE06 single point (22 atoms, 24 k-points, spin-polarised): 11 min on 16 vCPUs (Intel Xeon).", "r²SCAN single point with independent-particle optics, 2 runs (22 atoms, 120 k-points, spin-polarised): 2.0 min (1 k-point for the optics, 55 empty bands) and 64 min (106 empty bands, k·p interpolation between the k-points) on 16 vCPUs (Intel Xeon).", "Together these used 24 vCPU-hours."]}}